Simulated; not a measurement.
{"material": "amorphous Pr₀.₆Mg₀.₄O₁.₃ on GaN", "family": "amorphous insulators on GaN and silicon carbide", "design": {"channel": "GaN", "host": "Pr", "guest": "Mg", "share": 0.4, "nitrogen": 0}, "what": "one cell of amorphous Pr₀.₆Mg₀.₄O₁.₃", "formula": "Mg17Pr26O56", "method": "Quenched from the melt with the learned potential PET-MAD, which also gave the vibrations, and relaxed with its cell in r²SCAN (our DFT code). The gap with vibrations is from one snapshot, so its difference from the gap at rest is noisy. A gap is at Γ. It passes over one filled level for every 20 anions, and up to as many empty ones that are spread over fewer than ten atoms. The optical permittivity is from r²SCAN in VASP.", "check_against_measurements": {"summary": "Barriers for holes were compared with 18 photoemission values from three groups, mostly of simple oxides on GaN. A change of insulator within one group's values was 0.63 eV off, against 1.03 eV for predicting no change, but among the metal oxides alone it was hardly better than predicting no change. Barriers for electrons failed the same check (1.6 eV off, no better than no change), and oxynitrides, the interface's own dipole and the other properties are unchecked.", "properties": {"barrier for holes": {"bar": "missed, with an error in a change of 0.63 eV, where 0.5 was allowed and predicting no change gives 1.03", "least_change_taken_as_resolved": "0.65 eV"}}, "failed": {"barrier for electrons": "an error in a change of 1.63 eV, against a bar of 0.50 and 1.60 for predicting no change"}}, "known_limit": "Against 12 measured cases on GaN and SiC, ten of this method's conduction edges were within about 0.8 eV, as often high as low. MgO's was about 3 eV too low, and that of an oxide of Al and Ti 1.5 eV too high. So a change in the barrier for electrons between insulators was no better than predicting none. Where our DFT code holds a lanthanide's 4f shell in the core, it uses pslibrary's PAW files with an added f projector. That projector was set by agreement with VASP, so a repeat in VASP isn't wholly independent.", "caveats": ["The learned potential treated Pr as La. DFT has Pr with its 4f shell in the core, so the edges leave out any 4f levels.", "By our own rule, a cell is partly crystallised if its cations' strongest Bragg peak is over half a perfect crystal's. Glassy ones have 0.15 to 0.4 of it, and some lie between.", "The hybrid's gaps of these glasses can miss those of real films by about 2 eV either way. Silica's is 9.9 eV against a measured 8.9 (Afanas'ev and Stesmans, 2000), and MgO's barriers on GaN are 2.3 eV for holes and 0.1 for electrons, against a measured 1.2 and 2.8 (Supardan and colleagues, 2019)."], "quench_ps": 13.8, "partly_crystallised": false, "density_g_cm3": 5.39, "optical_permittivity_zz": 3.814, "gap_ev": {"r2scan": 3.551, "hse06": 4.477, "dielectric_dependent_pbe0": 5.312, "dielectric_dependent_pbe0_with_vibrations": 5.05}, "cations": {"Mg": {"anions_around": 4.353, "median_bond_angstrom": 2.0}, "Pr": {"anions_around": 6.346, "median_bond_angstrom": 2.439}}, "largest_force_left_ev_angstrom": 0.04, "structure_from_learned_potential": {"lattice_angstrom": [[11.603, 0.0, 0.0], [0.0, 11.603, 0.0], [0.0, 0.0, 11.603]], "sites_fractional": [["Mg", 0.0584, 0.838, 0.3762], ["O", 0.0254, 0.0655, 0.6974], ["O", 0.9622, 0.7102, 0.313], ["Pr", 0.7555, 0.7589, 0.2492], ["Mg", 0.9333, 0.3395, 0.3863], ["Pr", 0.189, 0.3934, 0.525], ["Pr", 0.4168, 0.6593, 0.2521], ["Pr", 0.0919, 0.2731, 0.0984], ["O", 0.4129, 0.1915, 0.7659], ["O", 0.7611, 0.3183, 0.3999], ["O", 0.788, 0.6056, 0.1053], ["Pr", 0.5975, 0.0752, 0.7078], ["O", 0.5007, 0.4627, 0.2452], ["Pr", 0.7259, 0.5571, 0.9095], ["O", 0.4511, 0.0403, 0.2896], ["Pr", 0.8802, 0.9967, 0.5644], ["Pr", 0.7091, 0.4223, 0.1996], ["O", 0.8483, 0.4165, 0.8584], ["Mg", 0.3836, 0.5614, 0.7742], ["Pr", 0.2636, 0.7033, 0.5087], ["O", 0.0404, 0.2349, 0.4656], ["O", 0.2719, 0.5291, 0.3808], ["Pr", 0.0969, 0.5429, 0.2623], ["O", 0.8711, 0.2717, 0.6506], ["Pr", 0.2261, 0.0065, 0.6188], ["Mg", 0.0388, 0.2236, 0.6368], ["Pr", 0.2463, 0.9542, 0.2117], ["O", 0.45, 0.0758, 0.5342], ["Pr", 0.5318, 0.7993, 0.9786], ["Mg", 0.9144, 0.4391, 0.7028], ["Mg", 0.3566, 0.1231, 0.3988], ["O", 0.6176, 0.4307, 0.0137], ["Pr", 0.0688, 0.0127, 0.9143], ["O", 0.3596, 0.8595, 0.5847], ["Mg", 0.6237, 0.1685, 0.0348], ["Mg", 0.0794, 0.108, 0.3688], ["O", 0.3822, 0.9149, 0.065], ["Mg", 0.7795, 0.9192, 0.9409], ["O", 0.6923, 0.9808, 0.2959], ["O", 0.4125, 0.6336, 0.0564], ["Mg", 0.5589, 0.9635, 0.184], ["O", 0.4618, 0.7002, 0.4441], ["O", 0.2618, 0.5518, 0.6528], ["O", 0.9398, 0.8573, 0.8891], ["O", 0.9966, 0.5866, 0.6738], ["Pr", 0.9745, 0.7307, 0.044], ["Pr", 0.3761, 0.0758, 0.9312], ["O", 0.7085, 0.7666, 0.8851], ["O", 0.1948, 0.1829, 0.9281], ["O", 0.7717, 0.4989, 0.6094], ["Pr", 0.4038, 0.4217, 0.0538], ["Pr", 0.6279, 0.1618, 0.3769], ["Pr", 0.0312, 0.7786, 0.73], ["O", 0.138, 0.6341, 0.1022], ["O", 0.9634, 0.3745, 0.2201], ["Pr", 0.526, 0.8963, 0.4641], ["Mg", 0.3602, 0.3978, 0.3158], ["O", 0.6652, 0.1974, 0.8704], ["O", 0.5829, 0.2835, 0.6168], ["O", 0.6386, 0.9956, 0.0356], ["O", 0.2033, 0.9096, 0.8066], ["O", 0.6959, 0.2167, 0.1818], ["O", 0.3656, 0.287, 0.4362], ["O", 0.4914, 0.9468, 0.8237], ["O", 0.2199, 0.033, 0.4097], ["O", 0.8547, 0.8037, 0.6156], ["Pr", 0.5371, 0.3411, 0.8178], ["O", 0.0857, 0.3655, 0.7313], ["Mg", 0.1293, 0.5269, 0.7649], ["Mg", 0.4121, 0.2303, 0.5948], ["O", 0.3978, 0.7162, 0.8306], ["Mg", 0.2389, 0.2849, 0.7941], ["O", 0.5515, 0.5325, 0.7544], ["Mg", 0.7303, 0.826, 0.7274], ["O", 0.7681, 0.9903, 0.771], ["O", 0.1015, 0.8315, 0.542], ["O", 0.1227, 0.8834, 0.0612], ["Pr", 0.252, 0.7435, 0.969], ["O", 0.6912, 0.0433, 0.5275], ["O", 0.2326, 0.2205, 0.6307], ["Pr", 0.5961, 0.5961, 0.5623], ["O", 0.2225, 0.7833, 0.3152], ["O", 0.2505, 0.3786, 0.1827], ["O", 0.593, 0.795, 0.6332], ["O", 0.5593, 0.7918, 0.1995], ["Pr", 0.8531, 0.2165, 0.8436], ["O", 0.1041, 0.656, 0.8712], ["O", 0.7141, 0.6384, 0.4018], ["Mg", 0.7379, 0.3369, 0.5688], ["O", 0.8475, 0.8809, 0.106], ["O", 0.1022, 0.1147, 0.2025], ["Mg", 0.4458, 0.8256, 0.7207], ["O", 0.9322, 0.1409, 0.0131], ["O", 0.9628, 0.9832, 0.3693], ["Pr", 0.8953, 0.6274, 0.5015], ["O", 0.019, 0.4762, 0.4439], ["O", 0.4668, 0.2297, 0.0123], ["Pr", 0.8568, 0.055, 0.1898], ["O", 0.3322, 0.4211, 0.8563]]}, "structure_after_r2scan": {"lattice_angstrom": [[11.432, -0.036, -0.05], [-0.036, 11.353, 0.051], [-0.05, 0.051, 11.805]], "sites_fractional": [["Mg", 0.0655, 0.8488, 0.3779], ["O", 0.0309, 0.0588, 0.6967], ["O", 0.9662, 0.7136, 0.3187], ["Pr", 0.7606, 0.7693, 0.2508], ["Mg", 0.9273, 0.3437, 0.3882], ["Pr", 0.1873, 0.3944, 0.5229], ["Pr", 0.4147, 0.6546, 0.2529], ["Pr", 0.0857, 0.2758, 0.0965], ["O", 0.4068, 0.1853, 0.7622], ["O", 0.7527, 0.3178, 0.3944], ["O", 0.7923, 0.605, 0.1079], ["Pr", 0.5944, 0.0756, 0.7049], ["O", 0.5001, 0.4565, 0.2426], ["Pr", 0.7226, 0.5549, 0.9115], ["O", 0.4463, 0.0432, 0.2868], ["Pr", 0.8799, 0.0035, 0.5651], ["Pr", 0.7108, 0.4158, 0.1931], ["O", 0.8431, 0.4186, 0.8425], ["Mg", 0.3875, 0.5629, 0.7771], ["Pr", 0.2667, 0.6992, 0.5049], ["O", 0.0391, 0.2373, 0.4652], ["O", 0.2665, 0.5244, 0.3752], ["Pr", 0.0892, 0.5467, 0.2656], ["O", 0.8684, 0.2616, 0.6416], ["Pr", 0.2322, 0.0032, 0.6179], ["Mg", 0.0419, 0.2204, 0.6344], ["Pr", 0.2469, 0.9566, 0.2087], ["O", 0.4475, 0.0711, 0.535], ["Pr", 0.5337, 0.7959, 0.983], ["Mg", 0.9147, 0.4409, 0.6913], ["Mg", 0.3525, 0.1149, 0.4024], ["O", 0.6146, 0.4237, 0.0121], ["Pr", 0.0667, 0.0144, 0.914], ["O", 0.3647, 0.85, 0.5889], ["Mg", 0.6231, 0.1651, 0.031], ["Mg", 0.076, 0.1112, 0.3679], ["O", 0.3862, 0.9151, 0.0697], ["Mg", 0.7797, 0.9245, 0.9473], ["O", 0.6897, 0.976, 0.2943], ["O", 0.4099, 0.6294, 0.0584], ["Mg", 0.5511, 0.9599, 0.1819], ["O", 0.4647, 0.6871, 0.4458], ["O", 0.2697, 0.5496, 0.6498], ["O", 0.9371, 0.8568, 0.8843], ["O", 0.0017, 0.5929, 0.6709], ["Pr", 0.9691, 0.7273, 0.0365], ["Pr", 0.3705, 0.0681, 0.9257], ["O", 0.7122, 0.7653, 0.8922], ["O", 0.1897, 0.1871, 0.931], ["O", 0.7768, 0.4995, 0.5886], ["Pr", 0.4006, 0.4166, 0.0546], ["Pr", 0.6224, 0.155, 0.3687], ["Pr", 0.0413, 0.785, 0.7318], ["O", 0.1314, 0.6278, 0.0988], ["O", 0.9546, 0.3773, 0.2212], ["Pr", 0.545, 0.881, 0.4674], ["Mg", 0.3561, 0.391, 0.312], ["O", 0.6616, 0.1946, 0.8689], ["O", 0.5785, 0.2876, 0.6234], ["O", 0.6399, 0.9899, 0.0388], ["O", 0.2153, 0.9191, 0.8104], ["O", 0.6997, 0.21, 0.1768], ["O", 0.3602, 0.2835, 0.4356], ["O", 0.4976, 0.9466, 0.8285], ["O", 0.2117, 0.0226, 0.4071], ["O", 0.8636, 0.8118, 0.6289], ["Pr", 0.532, 0.3378, 0.8201], ["O", 0.0847, 0.3649, 0.7251], ["Mg", 0.1328, 0.5272, 0.7613], ["Mg", 0.4107, 0.2305, 0.5929], ["O", 0.3997, 0.7159, 0.8402], ["Mg", 0.2379, 0.2819, 0.7923], ["O", 0.5609, 0.5365, 0.7635], ["Mg", 0.7408, 0.8317, 0.7394], ["O", 0.7726, 0.0021, 0.7736], ["O", 0.1038, 0.8258, 0.5404], ["O", 0.1263, 0.8861, 0.0578], ["Pr", 0.2511, 0.7401, 0.9755], ["O", 0.6882, 0.0441, 0.5253], ["O", 0.2306, 0.2177, 0.6273], ["Pr", 0.6027, 0.6035, 0.5737], ["O", 0.2302, 0.7807, 0.31], ["O", 0.2474, 0.3716, 0.18], ["O", 0.5988, 0.7997, 0.6459], ["O", 0.5608, 0.7847, 0.201], ["Pr", 0.8497, 0.2129, 0.834], ["O", 0.107, 0.6536, 0.8698], ["O", 0.7133, 0.7111, 0.4344], ["Mg", 0.7335, 0.333, 0.5623], ["O", 0.8557, 0.8839, 0.1071], ["O", 0.0903, 0.113, 0.2031], ["Mg", 0.4467, 0.8248, 0.728], ["O", 0.928, 0.1435, 0.0073], ["O", 0.9533, 0.9872, 0.3724], ["Pr", 0.9005, 0.6469, 0.5048], ["O", 0.0152, 0.4813, 0.4469], ["O", 0.4634, 0.2241, 0.0091], ["Pr", 0.8603, 0.0615, 0.1888], ["O", 0.3334, 0.4205, 0.8575]]}, "run_times": ["r²SCAN and HSE06 on the channel's crystal in our DFT code (4 atoms): 11 s on 16 vCPUs (Intel Xeon).", "melt, quench and vibrations of the glass with PET-MAD, 6 runs (99 atoms): 1,389 to 1,573 s each on 4 vCPUs (AMD EPYC).", "r²SCAN relaxation of the glass in our DFT code, 6 runs (99 atoms): 199 to 1,887 s each on 16 vCPUs (Intel Xeon).", "levels of the glass in our DFT code, once with HSE06 and twice with dielectric-dependent PBE0, 6 runs (99 atoms): 348 to 487 s each on 16 vCPUs (Intel Xeon).", "melt and quench of the insulator on the channel with PET-MAD, 10 runs (285 atoms): 791 to 1,974 s each on 16 vCPUs (AMD EPYC, Intel Xeon).", "r²SCAN relaxation of the stack in our DFT code, 10 runs (375 atoms): 391 to 1,023 s each on 16 vCPUs (AMD EPYC, Intel Xeon)."]}